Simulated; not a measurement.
{"material": "A free film of rutile (P4₂/mnm) SnO2 with (110) faces, 5 layers of cations thick, at its crystal's own lattice, bare", "series": ["A free film of rutile (P4₂/mnm) SnO2 with (110) faces, at its crystal's own lattice, bare. What changes is the thickness."], "method": "Plane-wave PAW DFT in VASP 6.6.1, with static nuclei and a 600 eV cutoff, on a neutral periodic film of Sn10O20 with 14 Å of vacuum and a dipole correction. It was cut from the crystal's r²SCAN+rVV10 structure (indexed on a cell of 4.748, 4.748 and 3.201 Å at 90.0°, 90.0° and 90.0°), with a face of 3.201 × 6.715 Å at 90.0°. Energies are on a 4×2 k-mesh that is shifted off Γ. Levels are on a 6×4 one with Γ, which can miss a band's edge, and so are HSE06's energies, as differences from r²SCAN+rVV10's. One-shot HSE06 is HSE06's energy and levels on r²SCAN+rVV10's orbitals, without self-consistency. There is no vibrational energy, substrate or electrode. The learned potential PET-MAD, with an electrostatic term of ours, relaxed 126 arrangements of a face on 1 cut between the layers of cations, with the inside held, and then 10 whole films. With its steps, r²SCAN+rVV10 relaxed 1 structure. No larger cell was searched, and no other phase unless the film fell into it. Every atom was free, with no symmetry. The other functionals' values are single points on that structure and on its crystal's. By our own marks, a film keeps its phase if at most a twentieth of its middle layers' bonds break, as few are new, and as vectors they lie within 0.35 Å of the crystal's on average. A bond that moves by over 1.2 Å counts as broken.", "known_errors": ["r²SCAN+rVV10's bare surface energies, as means over Wulff shapes, against 17 measured on oxides, nearly all by calorimetry on powders: 28% off on average (our mark is 25%), and 7 are too large in size; the changes between them are 79% off (mark 50%), and 37 of 49 go the right way. This missed our marks. The measurements disagree too: monoclinic ZrO2 has 3.45 J/m² by its heat of solution (Radha et al., 2009), and 1.93 by that of adsorbing water (Drazin and Castro, 2015).", "r²SCAN+rVV10's shifts of the outer atoms, against 18 from diffraction on TiO2, Al2O3, MgO and ZnO: 64% off on average (our mark is 40%), and 12 are too large in size; 16 of 18 have the right sign. This missed our marks.", "The crystals' ionisation energies in HSE06, one-shot or self-consistent, against 9 from photoemission on oxides and GaN: 7% off on average (our mark is 10%), and 3 are too large in size; the changes between them are 71% off (mark 50%), and 24 of 27 go the right way. This missed our marks.", "A search with twice the effort, from another seed, found a lower form, by over 0.02 J/m², in 0 of 40 bare films that keep their phase. The largest gain was 0.00 J/m², or 0% of their mean surface energy.", "The records give the forms so found, but a film with no such start may have missed as much.", "In PBEsol, Quantum ESPRESSO's energies for each area differ from VASP's by 1.1% on average, in 82 of our bare films.", "On average over the 16 of our bare SnO2 films that had both, one-shot HSE06 differs from self-consistent HSE06 by 1.1% in the energy for each area, +0.05 eV (+0.6%) in the ionisation energy and +0.01 eV (+0.5%) in the gap."], "thickness_at_the_crystal's_density_nm": 1.68, "r²SCAN+rVV10_phase": "Of the 18 bonds that its middle has as cut, it has broken 0, and it has made 0 new. As vectors they lie 0.02 Å from the crystal's. The coordination there is 6.0. So it keeps its phase.", "energies": {"about": "The film's energy over that of its crystal, for the area of its two faces, so it's their mean.", "surface_energy_J_per_m2": {"r²SCAN+rVV10": 1.559, "r²SCAN": 1.347, "PBEsol": 1.177, "LDA": 1.381, "one-shot HSE06": 1.259, "spread_as_percent_of_the_main_value": 25}, "the_compound's_usual_phase": "rutile (P4₂/mnm)", "the_film's_energy_over_that_phase's_crystal_meV_per_cation": {"r²SCAN+rVV10": 418.3, "r²SCAN": 361.2, "PBEsol": 315.7, "LDA": 370.5, "one-shot HSE06": 337.7}}, "r²SCAN+rVV10_stress": {"about": "The film's stress beyond its crystal's, as the mean of its two faces. It's positive where a face would shrink, and x is along the cell's first axis.", "surface_stress_N_per_m": {"xx": 2.82, "yy": -1.33, "xy": 0.0}}, "levels_eV": {"the_top's_vacuum_over_the_bottom's": {"r²SCAN+rVV10": 0.0, "r²SCAN": 0.0, "PBEsol": 0.0, "LDA": 0.0}, "about_the_edges": "Against the vacuum beside each face. The film's own edges are its last filled and first empty levels, wherever in the film they lie. The crystal's edges are those of the bulk, placed by the mean potential at the middle layers' cations, so they leave out surface states and confinement.", "the_film's_own_edges": {"r²SCAN+rVV10": {"top": {"ionisation_energy": 7.69, "electron_affinity": 6.37}, "bottom": {"ionisation_energy": 7.69, "electron_affinity": 6.37}, "gap": 1.32}, "one-shot HSE06": {"top": {"ionisation_energy": 8.57, "electron_affinity": 6.21}, "bottom": {"ionisation_energy": 8.56, "electron_affinity": 6.2}, "gap": 2.36}}, "the_crystal's_edges": {"r²SCAN+rVV10": {"top": {"ionisation_energy": 8.2, "electron_affinity": 6.43}, "bottom": {"ionisation_energy": 8.2, "electron_affinity": 6.43}, "gap": 1.78}, "one-shot HSE06": {"top": {"ionisation_energy": 9.07, "electron_affinity": 6.21}, "bottom": {"ionisation_energy": 9.07, "electron_affinity": 6.2}, "gap": 2.87}}}, "r²SCAN+rVV10_structure": {"about": "Coordinations are Hoppe's effective ones, with their weighted bond lengths. An anion's charge is Bader's, with its hydrogens'. A face's anions are those down to 1.2 Å under its outer layer of cations.", "space_group_within_0.05_A": "P2/m", "its_cut_leaves_two_like_faces": true, "the_crystal": {"coordination": 6.0, "bond_A": 2.061, "bader_charge_e": 2.61, "anions": ["4 O on 3 cations at 2.06 Å, -1.30 e"]}, "layers_of_cations_from_the_top": {"coordination": [5.4, 6.0, 6.0, 6.0, 5.3], "bond_A": [2.05, 2.061, 2.061, 2.061, 2.05], "bader_charge_e": [2.52, 2.6, 2.6, 2.6, 2.52]}, "spacings_between_them_A": [3.401, 3.356, 3.356, 3.402], "their_changes_from_the_crystal's_percent": [1.3, 0.0, 0.0, 1.3], "each_face's_anions_and_any_foreign_ones_inside": {"top": ["1 O on 2 cations at 1.98 Å, -1.21 e", "2 O on 3 cations at 2.07 Å, -1.26 e"], "bottom": ["1 O on 2 cations at 1.98 Å, -1.21 e", "2 O on 3 cations at 2.07 Å, -1.26 e"]}, "cell_A": [[3.201, 0.0, 0.0], [0.0, 6.715, 0.0], [0.0, 0.0, 30.1]], "fractional_positions": {"O": "0.0006 0.5025 0.7682; 0.5006 0.8167 0.7281; 0.5006 0.1879 0.7280; 0.0006 0.5020 0.6810; 0.0006 0.0009 0.6536; 0.5006 0.3046 0.6116; 0.5006 0.6972 0.6114; 0.0006 0.0010 0.5676; 0.0006 0.5001 0.5439; 0.5006 0.8065 0.5001; 0.5006 0.1937 0.4999; 0.0006 0.5002 0.4561; 0.0005 0.9992 0.4324; 0.5005 0.3030 0.3886; 0.5005 0.6956 0.3884; 0.0005 0.9993 0.3464; 0.0005 0.4984 0.3190; 0.5004 0.8125 0.2719; 0.5004 0.1837 0.2719; 0.0004 0.4978 0.2318", "Sn": "0.5006 0.5023 0.7294; 0.0006 0.0022 0.7196; 0.0006 0.5009 0.6133; 0.5006 0.0009 0.6096; 0.0006 0.0001 0.5000; 0.5006 0.5001 0.5000; 0.5005 0.9993 0.3904; 0.0005 0.4993 0.3867; 0.0004 0.9982 0.2804; 0.5004 0.4981 0.2706"}}, "run_times": ["a crystal's r²SCAN+rVV10 relaxation in VASP, with steps from PET-MAD (6 atoms): 398 s on 16 vCPUs (AMD EPYC).", "a search of the faces with the learned potential PET-MAD, 2 runs (30 atoms): 246 to 401 s each on 16 vCPUs (AMD EPYC).", "a film's r²SCAN+rVV10 relaxation in VASP, with steps from PET-MAD (30 atoms): 1,304 s on 16 vCPUs (AMD EPYC).", "a film's single points in VASP, in r²SCAN+rVV10, r²SCAN, PBEsol and the LDA, with Bader's charges by critic2 (30 atoms): 956 s on 16 vCPUs (Intel Xeon).", "a film's one-shot HSE06 single point in VASP, after one in r²SCAN+rVV10 (30 atoms): 1,573 s on 16 vCPUs (Intel Xeon).", "a crystal's single points in VASP, in r²SCAN+rVV10, r²SCAN, PBEsol and the LDA, with Bader's charges by critic2 (6 atoms): 240 s on 8 vCPUs (AMD EPYC).", "a crystal's one-shot HSE06 single point in VASP, after one in r²SCAN+rVV10, 2 runs (6 atoms): 343 to 525 s each on 16 vCPUs (AMD EPYC).", "a crystal's single points in VASP, in r²SCAN+rVV10, r²SCAN, PBEsol and the LDA, with Bader's charges by critic2 (6 atoms): 265 s on 16 vCPUs (Intel Xeon)."]}